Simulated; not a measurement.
{"formula": "C9H20Br4ClN", "space_group": "I-4", "property": "effective masses", "method": {"name": "r²SCAN+rVV10 without spin–orbit coupling or phonons, as the bare bands' conductivity masses, averaged over each edge's carriers at 300 K", "program": "The DFT code and BoltzTraP2 26.3.1"}, "notes": ["A carrier's mass is the harmonic mean over directions.", "The distance to the next band is the least at one k-point, among the states within 0.1 eV of the edge.", "Coordinates of k are in the reciprocal axes of the conventional cell.", "The remaining notes are on the crystal's structure and ground state.", "In a crystal of molecules, the gap in r²SCAN+rVV10 was typically 35 to 45% narrower than by G₀W₀ in our tests."], "caution": "Some of these results are doubtful; see the notes after them.", "values": {"electron_mass_mₑ": 1.1, "electron_masses_by_direction_mₑ": {"in the ab plane": 1.2, "along c": 0.88}, "electron_density_of_states_mass_mₑ": 1.0, "effective_density_of_conduction_states_at_300_K_per_cm3": 2.6e+19, "conduction_bottom_at": "Γ", "distance_to_the_next_conduction_band_eV": 2.19, "hole_mass_mₑ": 3.1, "hole_masses_by_direction_mₑ": {"in the ab plane": 3.9, "along c": 2.1}, "hole_density_of_states_mass_mₑ": 8.4, "effective_density_of_valence_states_at_300_K_per_cm3": 6.1e+20, "valence_top_at": "zone-boundary point k = (0.5, 0.5, 0)", "distance_to_the_next_valence_band_eV": 0.0}, "structure": {"cell": {"a": 7.938, "c": 12.092}, "sites": [["C", "2a", 0, 0, 0], ["C", "8g", 0.0189, 0.2258, 0.6504], ["C", "8g", 0.1111, 0.1121, 0.5703], ["H", "8g", 0.0297, 0.8008, 0.3864], ["H", "8g", 0.0575, 0.6792, 0.6088], ["H", "8g", 0.0595, 0.8436, 0.7088], ["H", "8g", 0.115, 0.2915, 0.6984], ["H", "8g", 0.183, 0.1878, 0.5122], ["N", "2b", 0, 0, 0.5], ["Br", "8g", 0.0127, 0.7991, 0.0947], ["Cl", "2c", 0, 0.5, 0.25]], "relaxed_in": "r²SCAN+rVV10", "starting_structure": "a measured one from the Crystallography Open Database"}, "ground_state": {"method": "r²SCAN+rVV10", "program": "dft", "energy_above_hull_meV_per_atom": 121, "magnetic_order": "none"}, "notes_on_the_results": {"on_the_method": {"known_error": "We have no test on crystals of molecules or on bands as narrow as its holes', whose masses depend strongly on the functional, and whose real carriers often hop as small polarons."}}, "run_times": {"this_property": ["r²SCAN+rVV10 single point with band energies, 5 runs (35 atoms, 3×3×3 k-mesh): from 8 s (bands at 26 k-points) to 32 s (bands at 320 k-points) on 16 vCPUs, summing to 1.9 min.", "BoltzTraP2, band interpolation and Boltzmann transport (35 atoms, 4 bands, 420 irreducible k-points): 4 s on 4 vCPUs (AMD EPYC).", "Together these used 30 vCPU-minutes."]}}